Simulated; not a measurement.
{"formula": "C18H20CuN6O8", "space_group": "P-1", "property": "relaxed structure and formation energy", "method": {"name": "r²SCAN+rVV10", "program": "dft", "known_error": "On molecular and organic crystals with hydrogen in our tests, none with a Hubbard U, it put 14 formation energies 0.1 eV per atom below their measured enthalpies, and made volumes 5% too small, on average. Its competing phases and elements may have used any of our builds. Put on one zero, their energies agreed within 0.13 meV per atom in nine of ten, but about one magnetic run in fifty ended in another state."}, "notes": ["The hull is built from a list of measured and predicted phases of these elements, in the same method. Most of those were relaxed by a learned potential and then loosely by DFT, which in a few left the potential's cell as it was.", "In our tests the cohesive energies of 22 transition metals missed by 0.4 eV per atom on average, and a compound carries its elements' errors in proportion.", "The formation energy leaves out zero-point energy, which matters with so much hydrogen.", "The cohesive energy is relative to free atoms, and not to free molecules.", "An organic compound can lie far above the hull and still keep, since its bonds change only over high barriers.", "The groups are judged by their atoms' distances, and leave out bonds to metals.", "A label such as C1 counts that element's sites, in the structure's order.", "The formation energy is relative to fcc Cu, graphite, O₂ molecules, N₂ molecules and H₂ molecules.", "Our list of phases has no other structure of this formula, so none was compared.", "r²SCAN binds monovalent Cu in oxides too weakly against divalent Cu and the metal, by about 0.1 eV for each Cu atom in our test against measurement. So it makes Cu₂O unstable against CuO and Cu, though the real one is stable.", "Without a U, the gap in r²SCAN+rVV10 of a compound with moments on an open d shell can be several times too narrow.", "r²SCAN+rVV10 can choose the wrong magnetic order, or give one to a crystal that really has none."], "caution": "Some of these results are doubtful; see the notes after them.", "structure": {"cell": {"a": 6.122, "b": 6.78, "c": 11.851, "alpha": 82.87, "beta": 89.21, "gamma": 71.63}, "sites": [["Cu", "1a", 0, 0, 0], ["C", "2i", 0.0024, 0.7836, 0.4529], ["C", "2i", 0.0457, 0.8761, 0.2477], ["C", "2i", 0.0614, 0.3274, 0.3523], ["C", "2i", 0.148, 0.2426, 0.4618], ["C", "2i", 0.1749, 0.6139, 0.6716], ["C", "2i", 0.2368, 0.7345, 0.4766], ["C", "2i", 0.2833, 0.5142, 0.786], ["C", "2i", 0.3103, 0.0104, 0.7998], ["C", "2i", 0.3198, 0.6492, 0.5854], ["O", "2i", 0.1538, 0.5053, 0.8697], ["O", "2i", 0.2174, 0.2015, 0.0607], ["O", "2i", 0.2811, 0.7382, 0.0178], ["O", "2i", 0.4995, 0.4447, 0.7921], ["N", "2i", 0.0803, 0.1379, 0.6599], ["N", "2i", 0.0945, 0.044, 0.8418], ["N", "2i", 0.3087, 0.0667, 0.6894], ["H", "2i", 0.1009, 0.3041, 0.0996], ["H", "2i", 0.1781, 0.3515, 0.2861], ["H", "2i", 0.2311, 0.8224, 0.2469], ["H", "2i", 0.2381, 0.2864, -0.0091], ["H", "2i", 0.2526, 0.6324, 0.9761], ["H", "2i", 0.3303, 0.1953, 0.4817], ["H", "2i", 0.3539, 0.7624, 0.4118], ["H", "2i", 0.3665, 0.6642, 0.0905], ["H", "2i", 0.4665, 0.9424, 0.8519], ["H", "2i", 0.5011, 0.6075, 0.6061]], "relaxed_in": "r²SCAN+rVV10", "before_relaxation": {"source": "a measured one from the Crystallography Open Database", "space_group": "P-1", "cell": {"a": 6.221, "b": 6.928, "c": 12.008, "alpha": 81.14, "beta": 88.86, "gamma": 71.3}, "sites": [["Cu", "1a", 0, 0, 0], ["C", "2i", 0.0071, 0.7813, 0.4548], ["C", "2i", 0.046, 0.8702, 0.2491], ["C", "2i", 0.0542, 0.331, 0.3519], ["C", "2i", 0.14, 0.2468, 0.4606], ["C", "2i", 0.1777, 0.6129, 0.6726], ["C", "2i", 0.2369, 0.7345, 0.4786], ["C", "2i", 0.2844, 0.5138, 0.788], ["C", "2i", 0.3034, 0.0129, 0.7974], ["C", "2i", 0.32, 0.6494, 0.5869], ["O", "2i", 0.1561, 0.515, 0.8711], ["O", "2i", 0.2161, 0.1949, 0.0594], ["O", "2i", 0.2719, 0.743, 0.0183], ["O", "2i", 0.4962, 0.4375, 0.794], ["N", "2i", 0.0754, 0.1406, 0.6586], ["N", "2i", 0.0921, 0.0498, 0.8404], ["N", "2i", 0.3032, 0.0659, 0.6875], ["H", "2i", 0.1181, 0.2724, 0.096], ["H", "2i", 0.1522, 0.3501, 0.2949], ["H", "2i", 0.2037, 0.8278, 0.2479], ["H", "2i", 0.2362, 0.2687, 0.0004], ["H", "2i", 0.2629, 0.6526, 0.9811], ["H", "2i", 0.2949, 0.2094, 0.4767], ["H", "2i", 0.3336, 0.7601, 0.4223], ["H", "2i", 0.3499, 0.6809, 0.0771], ["H", "2i", 0.4359, 0.9552, 0.8418], ["H", "2i", 0.4745, 0.6157, 0.6029]]}}, "values": {"formation_energy_eV_per_atom": -0.356, "energy_above_hull_meV_per_atom": 205, "cohesive_energy_eV_per_atom": 4.91, "band_gap_eV": 1.41, "gap_is_direct": false, "least_direct_gap_eV": 1.42, "density_g_per_cm3": 1.84, "volume_Å3_per_atom": 8.74, "magnetic_order": "ferromagnetic", "kind_of_order_is_decided_in_this_method": false, "net_moment_μB_per_formula_unit": 1.0, "covalent_groups_of_non_metals_per_formula_unit": {"C9H6N3O2": 2, "H2O": 4}, "dimensions_of_bonding": 0, "is_polar": false, "nearest_neighbours_Å": {"O–H": 0.98, "C–H": 1.08, "C–O": 1.26, "C–N": 1.32, "C–C": 1.38, "Cu–N": 1.97}, "neighbours": {"Cu": "2 N at 1.97 Å and 4 O (2 at 2.04 and 2 at 2.36 Å) [CuN₂O₄ octahedron, uneven bonds, angles 86 to 94°]", "C1": "2 C at 1.39 Å and 1 N at 1.41 Å", "C2 and C8": "1 H at 1.08 Å and 2 N at 1.32 to 1.37 Å (N–C–N 109 to 113°)", "C3, C4, C6 and C9": "1 H at 1.08 to 1.09 Å and 2 C at 1.38 to 1.40 Å (C–C–C 119 to 122°)", "C5": "3 C (1 at 1.39, 1 at 1.40 and 1 at 1.50 Å)", "C7": "2 O at 1.26 and 1.27 Å (124° apart) and 1 C at 1.50 Å", "O1 and O4": "1 C at 1.26 to 1.27 Å", "O2": "2 H at 0.98 Å (102° apart) and 1 Cu at 2.36 Å", "O3": "2 H at 0.98 and 1.00 Å (108° apart) and 1 Cu at 2.04 Å", "N1": "2 C at 1.34 and 1.41 Å and 1 N at 1.36 Å", "N2": "2 C at 1.32 and 1.37 Å (105° apart) and 1 Cu at 1.97 Å", "N3": "1 C at 1.32 Å and 1 N at 1.36 Å (C–N–N 103°)", "H1, H4 and H5": "1 O at 0.98 Å, facing 1 O at 1.75 to 1.88 Å (O–H···O 157 to 163°)", "H2, H3, H6, H7, H9 and H10": "1 C at 1.08 to 1.09 Å", "H8": "1 O at 1.00 Å, facing 1 O at 1.60 Å (O–H···O 178°)"}, "lowest_mixture_of_other_formulas": [{"formula": "NH4CH2O2N", "space_group": "Ibam", "share_of_atoms": 0.519, "formation_energy_eV_per_atom": -0.731, "structure_is_from": "the Materials Project"}, {"formula": "C", "share_of_atoms": 0.274}, {"formula": "NH4HCO3", "space_group": "Pccn", "share_of_atoms": 0.189, "formation_energy_eV_per_atom": -0.965, "structure_is_from": "the Materials Project"}, {"formula": "Cu", "share_of_atoms": 0.019}], "energy_above_that_mixture_meV_per_atom": 205}, "measured": ["Measured at 120 K: a = 6.221 Å, b = 6.928 Å, c = 12.008 Å, α = 81.14°, β = 88.86° and γ = 71.30° (Du et al., Journal of the American Chemical Society, 2014; COD 4122348). The relaxed volume is 4.3% smaller. In the measured cell, the relaxed fractional coordinates put every atom but H within 0.08 Å of its measured place, and every H within 0.23 Å. A measured place of H is often rough, above all where it was found with X-rays, which hardly see H and put it too near the atom that it is bonded to."], "notes_on_the_results": {"notes": ["DFT reaches this structure both by itself and after a learned potential has taken the relaxation's first steps. No distortion of lower symmetry was looked for, except any that an order of spins or orbitals brings, so the crystal may be unstable against one.", "Another state ties with parallel spins, which are shown by convention.", "The lowest orders that were compared lie within 1 meV per magnetic atom of each other, so in this method the crystal would order only below about 10 K, if at all, unless other pairs of spins couple more strongly.", "The strongest bonds, judged by their lengths, form separate CuC₁₈O₈N₆H₂₀ groups, and the shortest contact between those is O–H at 1.60 Å. Between atoms other than H it is O–O at 2.60 Å.", "The magnetic order is undecided, since the lowest states are too close to rank with confidence.", "The gap depends on the order: in r²SCAN+rVV10 and on the same k-points, another state, with opposed spins and no net moment, has a gap that is 0.08 eV wider.", "The band gap is indirect, from the zone-boundary point k = (0, 0.5, 0.5) to the zone-boundary point k = (0, 0, 0.5). Both edges of the gap belong to the minority spin. The least direct gap within one spin lies at the zone-boundary point k = (0, 0, 0.5). Here k is in the reciprocal axes of the conventional cell."]}, "run_times": {"relaxation_and_ground_state": ["The learned potential PET-MAD, first guess at the structure, which DFT may not use (53 atoms): 41 s on 4 vCPUs (AMD EPYC).", "r²SCAN+rVV10 single point, 17 runs: from 7 s (53 atoms, 24 k-points, light settings) to 19 s (106 atoms, 12 k-points, spin-polarised, light settings) on 16 vCPUs, summing to 4.1 min.", "r²SCAN+rVV10 relaxation, 5 runs (spin-polarised): from 32 s (53 atoms, 18 k-points, 10 steps) to 81 s (106 atoms, 48 k-points, 2 steps) on 16 vCPUs (AMD EPYC), summing to 4.1 min.", "r²SCAN+rVV10 single point with band energies, 2 runs (53 atoms, 96 k-points, spin-polarised): 60 s (bands at 45 k-points) and 61 s (bands at 112 k-points) on 16 vCPUs (AMD EPYC).", "Together these used 2.8 vCPU-hours."]}}